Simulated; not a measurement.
{"formula": "CH8CuN2O5P2", "space_group": "C2/c", "property": "magnetic ordering temperature, exchange couplings and magnons", "method": {"name": "r²SCAN+rVV10 fit to collinear orders' energies, with a classical Monte Carlo", "program": "The DFT code and UppASD 6.0.2", "known_error": "Our tests had too few crystals with such spins to give its error."}, "notes": ["These values belong to the calculated collinear order, which may well not be the real one, and another order would have others.", "The couplings are from the energies of collinear orders, with the relaxed crystal held. 15 runs were made, in cells of up to 76 atoms. The k-meshes have 16 to 30 points.", "The Curie–Weiss temperature is much rougher than an ordering temperature, and can have the wrong sign where couplings compete.", "With the same couplings, quantum spins S would have mean-field and Curie–Weiss temperatures (S + 1)/S times as large as these classical ones.", "The remaining notes are on the crystal's structure and ground state.", "r²SCAN binds monovalent Cu in oxides too weakly against divalent Cu and the metal, by about 0.1 eV for each Cu atom in our test against measurement. So it makes Cu₂O unstable against CuO and Cu, though the real one is stable.", "Without a U, the gap in r²SCAN+rVV10 of a compound with moments on an open d shell can be several times too narrow.", "r²SCAN+rVV10 can choose the wrong magnetic order, or give one to a crystal that really has none."], "caution": "Some of these results are doubtful; see the notes after them.", "values": {"curie_temperature_K": null}, "structure": {"cell": {"a": 11.878, "b": 7.375, "c": 8.174, "beta": 99.43}, "sites": [["N", "8f", 0.074, 0.4275, 0.3619], ["H", "8f", 0.0652, 0.4368, 0.8785], ["H", "8f", 0.1142, 0.3526, 0.4581], ["H", "8f", 0.2235, 0.0483, 0.3421], ["H", "8f", 0.2263, 0.2589, 0.1704], ["Cu", "4a", 0, 0, 0], ["C", "4e", 0, 0.3344, 0.25], ["P", "8f", 0.1795, 0.1245, 0.7963], ["O", "4e", 0, 0.1635, 0.25], ["O", "8f", 0.0973, 0.1784, 0.913], ["O", "8f", 0.1361, 0.1337, 0.6109]], "relaxed_in": "r²SCAN+rVV10", "starting_structure": "a measured one from the Crystallography Open Database"}, "ground_state": {"method": "r²SCAN+rVV10", "program": "dft", "energy_above_hull_meV_per_atom": 246, "magnetic_order": "ferromagnetic", "kind_of_order_is_decided_in_this_method": false}, "notes_on_the_results": {"notes": ["The fit is too poor for any of the figures below to be given as a value. Such a misfit comes from couplings of more than two spins, from orbitals that are filled differently in different orders, or from longer couplings than could be fitted.", "They are fitted to E = −Σ J e·e over pairs of unit vectors, so a positive J favours parallel spins. There are 6 couplings, out to 8.2 Å, which take in those of longer bonds. Of the couplings, 4 are too small to tell from none, and taken as none. The fit misses the energies by 0.02 meV per spin, where those energies span 0.16 meV per spin. The spins are Cu 1.0 μB, by the orders' net moments.", "The chief couplings in meV, each with the first atom's number of such neighbours: Cu–Cu −0.05 (2 at 4.09 Å), +0.03 (2 at 6.99 Å).", "All of one atom's couplings add up to: Cu −0.05 meV.", "Cooled in UppASD, the model ends in another collinear order, 0.10 meV per spin below this order. In that state the Cu–Cu pairs at 4.09 Å that are parallel in this order have a mean cosine of −1.00.", "In a classical Monte Carlo (UppASD) the cooled state orders at 0.36 K, against 0.59 K in mean field. That state isn't the collinear order that was calculated. The Curie–Weiss temperature is −0.19 K for these classical spins.", "The remaining notes are on the crystal's structure and ground state.", "Its volume ends 5% smaller than in the measured structure from which it began. The calculation leaves out thermal and zero-point expansion.", "The magnetic order is undecided, since the lowest states are too close to rank with confidence.", "The gap depends on the order: in r²SCAN+rVV10 and on the same k-points, another state, with opposed spins and no net moment, has a gap that is 0.21 eV wider."]}, "run_times": {"this_property": ["r²SCAN+rVV10 single point, 15 runs (spin-polarised): from 11 s (38 atoms, 30 k-points) to 22 s (76 atoms, 18 k-points) on 16 vCPUs (AMD EPYC), summing to 4.1 min.", "UppASD, classical Heisenberg Monte Carlo temperature scan with the model's ground state (2 spins and 4 couplings per cell, supercells of some thousands of spins): 43 s on 16 vCPUs (AMD EPYC).", "Together these used 78 vCPU-minutes."]}}